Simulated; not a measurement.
{"material": "Cmcm HfSi₂(001) on P6₃/mmc Ti₃Al(10-10)", "family": "joints between two conductors", "design": {"substrate": "Ti3Al", "film": "HfSi2", "fit": 1}, "method": "One abrupt interface between two stoichiometric slabs in vacuum, at 0 K, with the film strained to the substrate. Indices are on the axes of each space group's standard setting. Each crystal was relaxed beforehand in r²SCAN+rVV10 in VASP. The learned potential PET-MAD ranked its faces and endings, and with D3 chose the arrangement, and but for magnetic metals and some other magnets set the film's thinning and inner displacements and each slab's far face, which DFT holds as they are. r²SCAN+rVV10 in our DFT code (PAW, 480 eV, dipole correction) relaxed up to 6 Å on each side of the interface, and the same atoms of each slab alone, for up to three pairs of endings. The values are those of the pair with the highest work of separation less the cost of its two cuts, which is the potential's less what the bare slabs gain in DFT.", "check_against_measurements": {"summary": "The works were compared with published values for 30 pairs. The 6 pairs of solid elements, whose values rest on estimated surface energies, were 0.27 J/m² off (root mean square), but the 24 of a metal on a carbide, nitride or boride, mostly measured as liquid drops and then raised by 28% (the median by which the solid metals' calculated surface energies exceed their liquids' measured surface tensions), were 1.3 J/m² too high on average, and their differences hardly beat predicting none (1.15 against 1.26 J/m²). The work functions of 41 faces, nearly all of elements, were 0.31 eV off, and 0.11 eV too low on average. Works between other compounds, and the distance, are unchecked. About a fifth of the library was added after this comparison: most of its magnets, ordered alloys and semimetals, every crystal of over 24 atoms, and those with Pr, Nd or a noble gas.", "properties": {"work of separation": {"bar": "missed, with an error in a change of 1.18 J/m², against a bar of 0.45 and 1.44 for predicting no change", "least_change_taken_as_resolved": "1.45 J/m²"}, "contact potential": {"bar": "missed, with an error in a change of 0.41 eV, against a bar of 0.30 and 0.82 for predicting no change", "least_change_taken_as_resolved": "0.45 eV"}}}, "warnings": ["Nothing tests how far the two crystals would react in time, or whether this interface could be grown. Other faces, endings or oxygen contents can give very different values."], "substrate": {"formula": "Ti3Al", "space_group": "P6_3/mmc", "lattice_lengths_A": [5.74, 5.74, 4.624], "face": "(10-10)", "cells_in_the_ending": 1, "outer_planes_before_relaxing": "Ti₂, TiAl at 0.8 Å, TiAl at 2.5 Å", "on_the_relaxed_bare_face": "each element's outermost atom lies at a depth of 0.0 Å for Ti and 0.6 Å for Al", "bare_work_function_eV": 3.58}, "film": {"formula": "HfSi2", "space_group": "Cmcm", "lattice_lengths_A": [3.649, 14.542, 3.638], "face": "(001)", "cells_in_the_ending": 1, "outer_planes_before_relaxing": "HfSi₂, HfSi₂ at 1.8 Å", "on_the_relaxed_bare_face": "each element's outermost atom lies at a depth of 0.0 Å for Si and 0.2 Å for Hf", "note": "The lattice lengths are the unstrained crystal's, and the bare levels the strained film's.", "bare_work_function_eV": 4.42}, "fit": "2 cells of HfSi₂(001) on 2 of Ti₃Al(10-10), with [1-10] along [1-213], in 53.1 Å² and 90 atoms; the film is strained by +2.1% and −2.1% in the plane and +0.0% along its normal", "values": {"work_of_separation_J_per_m2": 3.76, "shortest_distance_across_A": 2.5, "contact_potential_eV": 0.84}, "standard_errors": {}, "definitions": {"work_of_separation_J_per_m2": "The energy to part the interface into two relaxed slabs, with the film still strained.", "shortest_distance_across_A": "The shortest distance between an atom of the substrate and one of the film.", "contact_potential_eV": "The film's work function less the substrate's, on the bare faces that join."}, "search": ["the learned potential PET-MAD, with D3's dispersion, relaxed 32 placings of 2 pairs of endings, and has a work of separation of 4.35 J/m² for this one", "Ti₃Al ends, before relaxing and in one cell of its face, in Ti₂, TiAl at 0.8 Å, TiAl at 2.5 Å", "HfSi₂ ends, before relaxing and in one cell of its face, in HfSi₂, HfSi₂ at 1.8 Å"], "other_endings": ["in the same DFT with Ti₃Al ending in TiAl, Ti₂ at 0.8 Å, Ti₂ at 2.5 Å, which ranks 0.21 J/m² behind: contact potential +0.19 eV and work of separation 3.47 J/m², with a bare work function of 4.24 eV for Ti₃Al and Si–Al nearest across (its joined cell's furthest atom, of Ti, moved 0.42 Å)"], "bonding": "shortest distance across 2.50 Å (Si–Ti, the film's atom first); contacts within 1.17 times their covalent radii and 0.7 Å of both atoms' shortest: Si–Ti 18.8 per nm² at 2.50–2.82 Å, Hf–Ti 3.8 per nm² at 2.78–2.80 Å, Hf–Al 1.9 per nm² at 2.79 Å", "structure": {"cell_A": [[4.624, 5.74, 0.0], [-4.624, 5.74, 0.0], [0.0, 0.0, 40.32]], "symbols": "Ti Ti Al Ti Ti Al Ti Ti Ti Ti Al Ti Ti Al Ti Ti Ti Ti Al Ti Ti Al Ti Ti Ti Ti Al Ti Ti Al Ti Ti Ti Ti Al Ti Ti Al Ti Ti Ti Ti Al Ti Ti Al Ti Ti Hf Si Si Hf Si Si Hf Si Si Hf Si Si Hf Si Si Hf Si Si Hf Si Si Hf Si Si Hf Si Si Hf Si Si Hf Si Si Hf Si Si Hf Si Si Hf Si Si", "substrate_atoms": 48, "positions_from_the_learned_potential_A": [[-1.16, 7.11, 7.17], [3.46, 4.38, 7.16], [1.15, 2.87, 7.82], [-3.47, 5.74, 7.95], [-1.16, 8.61, 9.46], [3.46, 5.74, 9.56], [-3.47, 7.15, 10.32], [1.15, 4.33, 10.32], [3.47, 4.34, 12.02], [-1.16, 7.15, 12.02], [-3.47, 5.74, 12.83], [1.16, 2.87, 12.87], [3.47, 5.74, 14.45], [-1.16, 8.61, 14.49], [1.16, 4.28, 15.3], [1.16, 1.46, 15.3], [-1.14, 7.21, 17.03], [-1.13, 10.0, 16.97], [1.16, 2.89, 17.84], [-3.46, 5.83, 17.78], [-1.15, 8.68, 19.53], [3.47, 5.73, 19.29], [1.13, 1.52, 20.39], [1.09, 4.27, 20.43], [3.46, 7.11, 7.17], [-1.16, 4.38, 7.16], [1.15, 8.61, 7.82], [1.15, 5.74, 7.95], [-1.16, 2.87, 9.46], [-1.16, 5.74, 9.56], [1.15, 7.15, 10.32], [-3.47, 4.33, 10.32], [-1.16, 4.34, 12.02], [3.47, 7.15, 12.02], [1.16, 5.74, 12.83], [1.16, 8.61, 12.87], [-1.16, 5.74, 14.45], [-1.16, 2.87, 14.49], [1.16, 10.02, 15.3], [1.16, 7.21, 15.3], [-1.17, 1.48, 16.96], [-1.18, 4.29, 17.01], [1.15, 8.59, 17.72], [1.14, 5.68, 17.81], [-1.16, 2.83, 19.4], [-1.16, 5.77, 19.52], [1.2, 7.09, 20.04], [-3.47, 4.38, 19.92], [1.08, 8.61, 32.9], [-3.08, 5.55, 33.16], [0.6, 5.92, 32.89], [-1.16, 4.64, 31.23], [2.84, 7.63, 31.17], [-0.62, 7.35, 31.21], [1.06, 8.59, 29.35], [-2.85, 5.66, 29.37], [0.56, 5.89, 29.34], [-1.13, 4.66, 27.55], [2.8, 7.61, 27.55], [-0.62, 7.35, 27.54], [1.08, 8.59, 25.73], [-2.85, 5.67, 25.74], [0.57, 5.9, 25.74], [-1.11, 4.64, 23.97], [2.89, 7.62, 23.89], [-0.67, 7.36, 23.96], [1.07, 8.65, 22.32], [-2.83, 5.54, 22.06], [0.49, 6.01, 22.2], [3.39, 5.74, 32.9], [-0.77, 2.68, 33.16], [-1.71, 8.79, 32.89], [1.15, 1.77, 31.23], [0.53, 10.5, 31.17], [1.7, 4.48, 31.21], [3.38, 5.72, 29.35], [-0.54, 2.79, 29.37], [-1.76, 8.76, 29.34], [1.18, 1.79, 27.55], [0.49, 10.48, 27.55], [1.69, 4.48, 27.54], [3.37, 5.72, 25.75], [-0.54, 2.76, 25.74], [-1.77, 8.78, 25.74], [1.15, 1.78, 23.89], [0.5, 10.54, 23.96], [1.72, 4.47, 23.81], [3.46, 5.72, 22.09], [-0.72, 2.78, 21.87], [-1.73, 8.66, 22.03]], "relaxed_positions_A": [[-1.16, 7.11, 7.17], [3.46, 4.38, 7.16], [1.15, 2.87, 7.82], [-3.47, 5.74, 7.95], [-1.16, 8.61, 9.46], [3.46, 5.74, 9.56], [-3.47, 7.15, 10.32], [1.15, 4.33, 10.32], [3.47, 4.34, 12.02], [-1.16, 7.15, 12.02], [-3.47, 5.74, 12.83], [1.16, 2.87, 12.87], [3.47, 5.74, 14.45], [-1.16, 8.61, 14.49], [1.16, 4.28, 15.3], [1.16, 1.46, 15.3], [-1.14, 7.21, 17.01], [-1.13, 10.0, 16.97], [1.17, 2.88, 17.85], [-3.47, 5.82, 17.78], [-1.15, 8.7, 19.54], [3.48, 5.72, 19.32], [1.17, 1.52, 20.42], [1.03, 4.28, 20.4], [3.46, 7.11, 7.17], [-1.16, 4.38, 7.16], [1.15, 8.61, 7.82], [1.15, 5.74, 7.95], [-1.16, 2.87, 9.46], [-1.16, 5.74, 9.56], [1.15, 7.15, 10.32], [-3.47, 4.33, 10.32], [-1.16, 4.34, 12.02], [3.47, 7.15, 12.02], [1.16, 5.74, 12.83], [1.16, 8.61, 12.87], [-1.16, 5.74, 14.45], [-1.16, 2.87, 14.49], [1.16, 10.02, 15.3], [1.16, 7.21, 15.3], [-1.18, 1.47, 16.96], [-1.17, 4.27, 17.01], [1.15, 8.6, 17.75], [1.14, 5.67, 17.8], [-1.16, 2.77, 19.4], [-1.17, 5.78, 19.48], [1.18, 7.09, 20.08], [-3.44, 4.37, 20.0], [1.08, 8.61, 32.99], [-3.08, 5.55, 33.24], [0.6, 5.92, 32.98], [-1.16, 4.65, 31.32], [2.84, 7.64, 31.26], [-0.61, 7.35, 31.3], [1.07, 8.59, 29.43], [-2.85, 5.66, 29.45], [0.56, 5.9, 29.42], [-1.13, 4.66, 27.63], [2.81, 7.61, 27.63], [-0.62, 7.35, 27.63], [1.09, 8.61, 25.82], [-2.87, 5.67, 25.81], [0.56, 5.9, 25.8], [-1.12, 4.64, 24.02], [2.89, 7.61, 23.95], [-0.66, 7.36, 24.0], [1.08, 8.65, 22.38], [-2.85, 5.54, 22.14], [0.52, 5.98, 22.27], [3.39, 5.74, 32.99], [-0.77, 2.68, 33.24], [-1.71, 8.79, 32.98], [1.16, 1.78, 31.32], [0.53, 10.51, 31.26], [1.7, 4.48, 31.3], [3.38, 5.72, 29.43], [-0.53, 2.79, 29.45], [-1.75, 8.77, 29.42], [1.18, 1.79, 27.63], [0.49, 10.48, 27.63], [1.69, 4.48, 27.63], [3.39, 5.74, 25.84], [-0.55, 2.77, 25.81], [-1.78, 8.78, 25.8], [1.14, 1.78, 23.94], [0.48, 10.52, 24.02], [1.73, 4.47, 23.88], [3.45, 5.71, 22.12], [-0.75, 2.78, 21.9], [-1.74, 8.69, 22.06]], "largest_force_eV_per_A": 0.01}, "run_times": ["structure search with the learned potential PET-MAD and D3 (90 atoms): 157 s on 16 vCPUs (AMD EPYC).", "r²SCAN+rVV10 relaxation of a slab in our DFT code, 5 runs (42 to 90 atoms): 29 to 143 s each on 16 vCPUs (AMD EPYC, Intel Xeon).", "r²SCAN+rVV10 single point of a slab in our DFT code, 5 runs (42 to 90 atoms): 45 to 446 s each on 16 vCPUs (AMD EPYC, Intel Xeon)."]}